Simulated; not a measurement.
{"formula": "TaRhGe", "space_group": "F-43m", "property": "refractive index and optical absorption", "method": {"name": "r²SCAN by independent particles, moved to HSE06's gap, without excitons, local fields, phonons or spin–orbit coupling", "program": "dft", "known_error": "In our tests on 54 crystals with direct gaps over 1.2 eV, it missed the refractive index measured below the gap by 3% on average, while Abbe numbers were about a quarter too high, and absorption near the edge was often only half the measured."}, "notes": ["The onsets share the error of HSE06's gap. In our tests on 13 compounds of Ru, Rh or Os without moments, to which it gave under 2.3 eV, HSE06's gap was always wider than the measured one, by 0.35 eV on average.", "The remaining notes are on the crystal's structure and ground state.", "In an intermetallic compound, boride, carbide or silicide of a transition metal, the gap in r²SCAN can be too wide as well as too narrow."], "caution": "Some of these results are doubtful; see the notes after them.", "structure": {"cell": {"a": 5.935}, "sites": [["Ta", "4a", 0, 0, 0], ["Rh", "4c", 0.25, 0.25, 0.25], ["Ge", "4b", 0.5, 0.5, 0.5]], "relaxed_in": "r²SCAN", "starting_structure": "a calculated one from the Alexandria database"}, "values": {"refractive_index_at_long_wavelengths": 4.03, "electronic_permittivity": 16.2, "refractive_index_at_589_nm": 4.85, "abbe_number": null, "onset_of_direct_absorption_at_1_per_μm_eV": 2.25, "onset_above_band_gap_eV": 0.52, "onset_of_direct_absorption_at_10_per_μm_eV": 2.56, "direct_absorption_at_589_nm_per_μm": 0, "efficiency_of_an_ideal_solar_cell_0.5_μm_thick_by_direct_absorption_percent": 12.5}, "ground_state": {"method": "r²SCAN", "program": "dft", "energy_above_hull_meV_per_atom": 0, "magnetic_order": "none"}, "notes_on_the_results": {"notes": ["Every transition is moved up by 0.44 eV, which makes the least direct gap 2.25 eV, as in HSE06. The band gap in HSE06 is 1.73 eV, and without phonons nothing is absorbed between the two.", "The transition across r²SCAN's least direct gap, at X, is allowed: its Kane energy 2|p|²/m is 3.87 eV, as a mean over polarisations. That is summed over the 2 transitions within about 0.03 eV of the lowest.", "Up to 9 eV, the mean ε₂, smoothed by 0.1 eV, has peaks of 50 at 3.4 eV and 21 at 5.7 eV.", "The index rises by 1.0509 from 656 to 486 nm, for an Abbe number of 3.7, which doesn't count, since the crystal absorbs at or near those wavelengths.", "Sunlight (AM1.5G) offers 21.5 mA/cm² above the band gap of 1.73 eV, of which a film 500 nm thick on a mirror, with no reflection at its front, absorbs 9.6 by direct transitions. With only the radiative loss of a perfect absorber with that gap, a film's efficiency would be 12.5%. With so indirect a gap a real film also absorbs with a phonon's help, as silicon does, and could be far more efficient.", "Spin–orbit coupling, which is left out, narrows the least direct gap by 0.18 eV, and may move the onsets by as much. The absorption at 589 nm could then be much stronger."]}, "run_times": {"this_property": ["HSE06 single point with band energies (3 atoms, 7×7×7 k-mesh, bands at 3 k-points): 18 s on 16 vCPUs (AMD EPYC).", "r²SCAN single point with independent-particle optics, 2 runs (3 atoms, 7×7×7 k-mesh): 5 s (1 k-point for the optics, 16 empty bands) and 9 s (22 empty bands, k·p interpolation between the k-points) on 4 vCPUs (AMD EPYC).", "Together these used 5.7 vCPU-minutes."]}}